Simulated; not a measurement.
{"formula": "Rb2CaV2O7", "space_group": "P2_1/c", "property": "electric field gradients and quadrupole couplings", "method": {"name": "r²SCAN", "program": "dft", "known_error": "In our tests on 74 crystals, 83 quadrupole couplings of various elements lay typically 10% from the measured ones, and within 25% four times in five, though small ones can be far off."}, "notes": ["The gradients are for atoms at rest. Vzz is the tensor's principal value of largest size. A coupling is the size of eQVzz/h, for the isotope's tabulated quadrupole moment Q (Stone, IAEA, INDC(NDS)-0833, 2021). A site's number counts its element's sites in the structure's order.", "The remaining notes are on the crystal's structure and ground state.", "In a chromate or an alkali metal's vanadate, the gap in r²SCAN can be too wide, as four were by 15 to 23% in our tests."], "caution": "Some of these results are doubtful; see the notes after them.", "structure": {"cell": {"a": 10.319, "b": 5.981, "c": 14.979, "beta": 116.28}, "sites": [["Rb", "4e", -0.0049, 0.2201, 0.1256], ["Rb", "4e", 0.4726, 0.2338, 0.3278], ["Ca", "4e", 0.2719, 0.2389, 0.5232], ["V", "4e", 0.1607, 0.7324, 0.1404], ["V", "4e", 0.3294, 0.7291, 0.3784], ["O", "4e", 0.0182, 0.2059, 0.4322], ["O", "4e", 0.1799, 0.6865, 0.7619], ["O", "4e", 0.2281, 0.5591, 0.598], ["O", "4e", 0.2462, 0.0114, 0.6458], ["O", "4e", 0.2942, 0.03, 0.9061], ["O", "4e", 0.3302, 0.5857, 0.9625], ["O", "4e", 0.4839, 0.7328, 0.3653]], "relaxed_in": "r²SCAN", "starting_structure": "a calculated one from the Materials Project"}, "values": {"sites": {"Rb1": {"Vzz_1e21_V_per_m2": -2.94, "asymmetry": 0.95, "isotope": "87Rb", "quadrupole_coupling_size_MHz": 9.5, "highest_NQR_line_MHz": 5.42}, "Rb2": {"Vzz_1e21_V_per_m2": -2.83, "asymmetry": 0.68, "isotope": "87Rb", "quadrupole_coupling_size_MHz": 9.14, "highest_NQR_line_MHz": 4.92}, "Ca": {"Vzz_1e21_V_per_m2": 0.72, "asymmetry": 0.66, "isotope": "43Ca", "quadrupole_coupling_size_MHz": 0.709, "highest_NQR_line_MHz": 0.145}, "V1": {"Vzz_1e21_V_per_m2": 3.62, "asymmetry": 0.24, "Vzz_axis": "towards a neighbouring O", "isotope": "51V", "quadrupole_coupling_size_MHz": 4.55, "highest_NQR_line_MHz": 0.969}, "V2": {"Vzz_1e21_V_per_m2": 4.76, "asymmetry": 0.09, "Vzz_axis": "towards a neighbouring O", "isotope": "51V", "quadrupole_coupling_size_MHz": 5.99, "highest_NQR_line_MHz": 1.28}, "O1": {"Vzz_1e21_V_per_m2": -1.94, "asymmetry": 0.99, "isotope": "17O", "quadrupole_coupling_size_MHz": 1.2, "highest_NQR_line_MHz": 0.319}, "O2": {"Vzz_1e21_V_per_m2": 3.43, "asymmetry": 0.62, "isotope": "17O", "quadrupole_coupling_size_MHz": 2.12, "highest_NQR_line_MHz": 0.597}, "O3": {"Vzz_1e21_V_per_m2": -1.98, "asymmetry": 0.88, "isotope": "17O", "quadrupole_coupling_size_MHz": 1.23, "highest_NQR_line_MHz": 0.331}, "O4": {"Vzz_1e21_V_per_m2": -2.27, "asymmetry": 0.68, "isotope": "17O", "quadrupole_coupling_size_MHz": 1.4, "highest_NQR_line_MHz": 0.391}, "O5": {"Vzz_1e21_V_per_m2": -2.41, "asymmetry": 0.73, "isotope": "17O", "quadrupole_coupling_size_MHz": 1.49, "highest_NQR_line_MHz": 0.413}, "O6": {"Vzz_1e21_V_per_m2": -2.07, "asymmetry": 0.97, "isotope": "17O", "quadrupole_coupling_size_MHz": 1.28, "highest_NQR_line_MHz": 0.342}, "O7": {"Vzz_1e21_V_per_m2": -2.5, "asymmetry": 0.75, "isotope": "17O", "quadrupole_coupling_size_MHz": 1.55, "highest_NQR_line_MHz": 0.427}}}, "ground_state": {"method": "r²SCAN", "program": "dft", "energy_above_hull_meV_per_atom": 0, "magnetic_order": "none"}, "notes_on_the_results": {"notes": ["By Löwdin's projections, V1's d orbitals hold 3.32 electrons, and dxy + dx²−y² − (dxz + dyz)/2 − dz² is +0.14, with z along the axis of Vzz; V2's d orbitals hold 3.32 electrons, and dxy + dx²−y² − (dxz + dyz)/2 − dz² is +0.16, with z along the axis of Vzz. These counts move charge from anions to cations, so they compare only between sites with like neighbours, and to about 0.03 electron. A positive imbalance makes Vzz more positive, but uneven p orbitals, which aren't counted, often outweigh it.", "Where the asymmetry is near 1, Vzz's sign and axis say little."]}, "run_times": {"this_property": ["r²SCAN single point with electric field gradients (48 atoms, 48 k-points): 28 s on 16 vCPUs (AMD EPYC).", "r²SCAN single point (48 atoms, 48 k-points): 46 s on 16 vCPUs (AMD EPYC).", "Together these used 20 vCPU-minutes."]}}